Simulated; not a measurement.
{"property": "binding energies and charge levels of a defect pair", "host": "silicon", "formula": "Si", "space_group": "Fd-3m", "defect": "Ga on a site of Si next to an interstitial Ni", "symbol": "Ga_Si–Ni_i", "method": "The defects' values and the gaps are calculated by DFT, and not measured. The main ones are the hybrid HSE06's, with r²SCAN's beside them where those were obtained. The program is the DFT code, a plane-wave PAW code, at 420 eV, with one mean-value k-point in each supercell. In every functional the cell is held at r²SCAN's lattice, and the host's sites and the distances between them are r²SCAN's. At each charge r²SCAN relaxed many starts in the small cell (sites, bonds made or broken, spins and random moves), and the best of those in the main cell. HSE06 then relaxed the best few at the charges that might be stable, with further starts where a carrier might settle on one atom. In the main cell the lowest states' energies add r²SCAN's change from that k-point to a 2×2×2 mesh. Charged cells have Kumagai and Oba's correction (Phys. Rev. B 89, 195205), by our own code, with the static permittivity. Band edges are the perfect crystal's in the same functional, a hybrid's from a coarse mesh plus r²SCAN's change to a fine one, and they aren't shifted to the measured gap. As a check of the size, r²SCAN's lowest structures were relaxed again in the large cell. There is no spin–orbit coupling, dispersion term or vibrational energy. Each run's spin is collinear and fixed. Open shells with no net spin were tried only on dangling bonds in a covalent crystal, or where some moments had turned over by themselves. Holes on separate anions were mostly tried only with parallel spins, so their net spin is undecided.", "known_error": "Against 60 measured levels of pairs, most of them in Si and none a deep one in an oxide, this method's HSE06 missed by 0.09 eV on average and by at most 0.42, so close levels or spins may be in the wrong order, and 14 of the 60 came out metastable or at or beyond a band's edge. Against 18 measured binding energies HSE06 missed by 0.21 eV on average and by at most 0.74, nearly always binding too strongly. Other functionals' values weren't checked against measurements. Levels in wide-gap oxides and nitrides are probably less sure, since they move with the share of exact exchange. The large cell moved about 95% of r²SCAN's levels and bindings by 0.09 eV or less, though it tends to move a layered host's further. Searching 61 defects again, with three times the random moves, found a lower state in HSE06 for 5 of them, by 0.2 to 0.5 eV, and at 7 of 183 stable charges.", "definitions": "The two parts are nearest neighbours of their kinds of site, and an interstitial lies beside its partner or on an atom beside it. A binding energy is the separate parts' energy less the pair's, so it's positive where they attract. At a fixed charge the parts share it in the cheapest way that their counted states allow, which may leave a hole (h⁺) or an electron (e⁻) to the crystal. At a given Fermi level each has its own stable charge, and electrons come and go at that level. A neutral defect is the lowest of its neutral state and its charged ones with their carriers given to the crystal, at the band's edge or self-trapped. Each charge has the lowest sites, shape and spin that were found for it, so a level may join states on unlike sites. Levels are thermodynamic. Stable charges, structures and unlabelled values are HSE06's. A level at or just beyond an edge is of a localised state, and may lie inside the real gap, above all where HSE06's is too narrow. Another functional's values are for the same charges, from its own valence band, and may lie outside its own gap. They're left out where no such state was obtained in it, or its lowest isn't counted. A state isn't counted if a carrier has over 30% of its weight spread on the far half of the atoms, so shallow, hydrogen-like levels are missing, and such a donor or acceptor shows as charged across the gap. Nor is one in which the host breaks down at an extreme charge, by joining its anions with more holes than the parts bring or by further atoms leaving their sites, though most that have a milder charge's shape do count, as do most pairs with v_O at +2. Such states weren't searched in full. A state's energy is its cell's less the perfect cell's, with its electrons exchanged at the valence band's top and no reservoir for its atoms. Its nearest atoms are in Å from its middle. An atom's moment is the spin in its share of the cell, which can be a neighbour's dangling bond's. A small v is a vacancy.", "notes_with_values_in_HSE06_unless_they_name_another_method": ["Some of these results are doubtful; see the notes after them."], "band_gap_eV": {"HSE06": 1.14, "r2SCAN": 0.77}, "binding_energies": {"at_fixed_charge": [{"reaction": "Ga_Si(-1) + Ni_i(0) + h⁺ → Ga_Si–Ni_i(0)", "binding_eV": {"HSE06": 0.68}}, {"reaction": "Ga_Si(-1) + Ni_i(0) → Ga_Si–Ni_i(-1)", "binding_eV": {"HSE06": 0.05, "r2SCAN": 0.06, "r2SCAN_in_the_large_cell": 0.06}}], "by_fermi_level_in_HSE06": [{"fermi_level": "the valence band's top", "reaction": "Ga_Si(-1) + Ni_i(0) → Ga_Si–Ni_i(0) + e⁻", "binding_eV": {"HSE06": 0.68}}, {"fermi_level": "mid-gap", "reaction": "Ga_Si(-1) + Ni_i(0) → Ga_Si–Ni_i(0) + e⁻", "binding_eV": {"HSE06": 0.11}}, {"fermi_level": "the conduction band's bottom", "reaction": "Ga_Si(-1) + Ni_i(0) → Ga_Si–Ni_i(-1)", "binding_eV": {"HSE06": 0.05}}], "between_neutral_defects_in_HSE06": {"binding_eV": {"HSE06": 0.68}, "with_their_carriers_in_the_crystal": ["Ga_Si(-1)"]}}, "stable_charges_in_HSE06": [0, -1], "charge_transition_levels": [{"transition": "(0/-1)", "above_valence_band_eV": {"HSE06": 0.64, "r2SCAN": 0.34, "r2SCAN_in_the_large_cell": 0.35}, "below_conduction_band_in_HSE06_eV": 0.51}], "levels_at_or_just_beyond_an_edge_in_HSE06": [{"transition": "(+1/0)", "above_valence_band_eV": {"HSE06": 0.0, "r2SCAN": -0.03, "r2SCAN_in_the_large_cell": 0.02}, "below_conduction_band_in_HSE06_eV": 1.15}], "parts_alone": {"Ga_Si": {"stable_charges_in_HSE06": [-1], "charge_transition_levels": []}, "Ni_i": {"stable_charges_in_HSE06": [0], "charge_transition_levels": [], "levels_at_or_just_beyond_an_edge_in_HSE06": [{"transition": "(+1/0)", "above_valence_band_eV": {"HSE06": -0.02}, "below_conduction_band_in_HSE06_eV": 1.16}]}}, "states": [{"method": "HSE06, with r²SCAN's change to the finer mesh in its energy", "charge": 1, "stable_for_fermi_levels_eV": null, "net_spin_μB": 0, "structure": "One Ni lies between the sites, with 5 Si at 2.30 to 2.36 Å and 1 Ga at 2.38 Å. One Ga lies on a 4-fold site of Si, with 4 Si at 2.36 to 2.63 Å and 1 Ni at 2.38 Å. Those two atoms are 2.38 Å apart.", "energy_eV": {"HSE06": -8983.843}, "of_which_Kumagai_Oba_correction_eV": 0.147}, {"method": "HSE06, with r²SCAN's change to the finer mesh in its energy", "charge": 0, "stable_for_fermi_levels_eV": [0.0, 0.64], "net_spin_μB": 1, "structure": "One Ni lies between the sites, with 5 Si at 2.30 to 2.36 Å and 1 Ga at 2.37 Å. One Ga lies on a 4-fold site of Si, with 4 Si at 2.36 to 2.55 Å and 1 Ni at 2.37 Å. Those two atoms are 2.37 Å apart. Its largest moments, in μB, are 0.48 on Ni and 0.10 on Ga.", "energy_eV": {"HSE06": -8983.846}, "of_which_Kumagai_Oba_correction_eV": 0, "nearest_atoms": ["Ni -0.35 -0.34 1.08", "Ga 0.35 0.34 -1.08", "Si -1.03 -1.03 3.17", "Si -1.08 1.77 0.47", "Si 1.77 -1.08 0.47", "Si -2.48 0.37 1.77", "Si 0.37 -2.48 1.77", "Si 1.75 1.75 -2.35", "Si -1.07 -1.07 -2.37"], "next_state_found": {"method": "HSE06, with r²SCAN's change to the finer mesh in its energy", "higher_by_eV": {"HSE06": 0.08}, "net_spin_μB": 1, "structure": "One Ga lies on a 4-fold site of Si, with 4 Si at 2.38 to 2.43 Å and 1 Ni at 2.73 Å. One Ni lies between the sites, with 9 Si at 2.41 to 2.78 Å and 1 Ga at 2.73 Å. Those two atoms are 2.73 Å apart. Its largest moments, in μB, are 0.82 on Ni."}}, {"method": "HSE06, with r²SCAN's change to the finer mesh in its energy", "charge": -1, "stable_for_fermi_levels_eV": [0.64, 1.14], "net_spin_μB": 0, "structure": "One Ni lies between the sites, with 6 Si at 2.30 to 2.38 Å. One Ga lies on a 4-fold site of Si, with 4 Si at 2.40 Å and 1 Ni at 3.07 Å. Those two atoms are 3.07 Å apart.", "energy_eV": {"HSE06": -8983.21}, "of_which_Kumagai_Oba_correction_eV": 0.041, "nearest_atoms": ["Ni -0.89 0.88 0.89", "Ga 0.89 -0.88 -0.89", "Si -1.84 -0.99 1.84", "Si 0.99 1.84 1.84", "Si -1.84 1.84 -0.99", "Si -0.46 0.45 3.18", "Si -3.18 0.45 0.45", "Si -0.45 3.18 0.45", "Si 2.31 0.47 0.48", "Si 2.27 -2.27 -2.27", "Si -0.48 0.48 -2.31", "Si -0.47 -2.31 0.47"]}], "search": {"charges_tried": [-3, -2, -1, 0, 1, 2, 3], "r2SCAN_relaxations_in_the_small_cell": 356, "r2SCAN_relaxations_in_the_main_cell": 28, "HSE06_relaxations": 11}, "host_crystal": {"lattice": "relaxed in r²SCAN", "primitive_cell_Å": ["0.0000 2.7221 -2.7221", "-2.7221 -2.7221 0.0000", "0.0000 2.7221 2.7221"], "atoms_Å": ["Si -2.0415 0.6805 -2.0416", "Si -0.6805 2.0416 2.0416"], "static_permittivity_in_r2SCAN_xx_yy_zz": [11.7, 11.7, 11.7], "supercells": {"small": {"atoms": 64, "nearest_image_Å": 10.9}, "main": {"atoms": 216, "nearest_image_Å": 16.3, "matrix": [[-3, -6, -3], [-3, 0, 3], [-3, 0, -3]], "k_point": [0.23, -0.23, -0.25]}, "large": {"atoms": 512, "nearest_image_Å": 21.8}}}, "notes_on_the_results": {"notes_with_values_in_HSE06_unless_they_name_another_method": ["Ga_Si–Ni_i(+1) has another spin within 0.1 eV, so its spin is undecided."]}, "run_times": ["search of many r²SCAN relaxations, four at a time, in the small cell, 12 runs (64 to 65 atoms): 311 to 1,395 s each on 16 vCPUs (AMD EPYC).", "r²SCAN relaxation, in the main cell, 29 runs: 70 to 545 s each on 8 vCPUs (AMD EPYC).", "HSE06 band edges, in the primitive cell (2 atoms): 7 s on 32 vCPUs (AMD EPYC).", "r²SCAN band edges, in the primitive cell, 2 runs (2 atoms): 6 to 14 s each on 32 vCPUs (AMD EPYC).", "HSE06 relaxation, in the main cell, 12 runs: 7 to 67 s each on one H100.", "r²SCAN single point, in the main cell on 2×2×2 k-points, 17 runs: 87 to 456 s each on 16 vCPUs (AMD EPYC).", "r²SCAN single point, in the main cell, 7 runs: 77 to 168 s each on 8 vCPUs (AMD EPYC).", "r²SCAN relaxation, in the large cell: 113 s on 32 vCPUs (AMD EPYC).", "r²SCAN relaxation, in the large cell, 3 runs: 10 to 19 s each on one H100."]}